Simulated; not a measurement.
{"formula": "Fr2TiS3", "space_group": "Cmcm", "property": "refractive index and optical absorption", "method": {"name": "r²SCAN+rVV10 by independent particles, moved to HSE06's gap, without excitons, local fields, phonons or spin–orbit coupling", "program": "dft", "known_error": "In our tests on 54 crystals with direct gaps over 1.2 eV, it missed the refractive index measured below the gap by 3% on average, while Abbe numbers were about a quarter too high, and absorption near the edge was often only half the measured."}, "notes": ["The onsets share the error of HSE06's gap. In our tests on 150 semiconductors to which it gave 1 to 4 eV, HSE06 missed the measured gap by 0.3 eV on average, and was up to about 1 eV too narrow in ionic ones.", "The remaining notes are on the crystal's structure and ground state.", "Nearly all the compounds of Fr from which the hull is built are copies of like elements' compounds, so a missing competing phase is likelier than usual.", "The gap in r²SCAN+rVV10 is typically 20 to 30% too narrow, by our tests."], "values": {"refractive_index_at_long_wavelengths": 2.24, "electronic_permittivity": 5.04, "refractive_index_at_589_nm": 2.53, "refractive_index_at_589_nm_by_polarisation": {"along a": 2.27, "along b": 2.36, "along c": 2.92}, "birefringence_at_long_wavelengths": 0.228, "birefringence_at_589_nm": 0.649, "abbe_number": null, "onset_of_direct_absorption_at_1_per_μm_eV": 2.28, "onset_above_band_gap_eV": 0.0, "onset_of_direct_absorption_at_10_per_μm_eV": 2.35, "direct_absorption_at_589_nm_per_μm": 0, "efficiency_of_an_ideal_solar_cell_0.5_μm_thick_by_direct_absorption_percent": 16.6}, "structure": {"cell": {"a": 12.781, "b": 9.149, "c": 6.544}, "sites": [["Fr", "8g", 0.1561, 0.1589, 0.25], ["Ti", "4c", 0, 0.5773, 0.25], ["S", "4c", 0, 0.8212, 0.25], ["S", "8e", 0.3744, 0, 0]], "relaxed_in": "r²SCAN+rVV10", "starting_structure": "a guess, made by putting other elements into another crystal's structure, with its cell estimated from like compounds, by learned potentials and a fit to DFT's volumes"}, "ground_state": {"method": "r²SCAN+rVV10", "program": "dft", "energy_above_hull_meV_per_atom": 0, "magnetic_order": "none"}, "notes_on_the_results": {"notes": ["Every transition is moved up by 0.71 eV, which makes the least direct gap 2.28 eV, as in HSE06. That is also its band gap.", "The transition across r²SCAN+rVV10's least direct gap, at Γ, is forbidden or nearly so: its Kane energy 2|p|²/m is under 0.01 eV. The first transition at that point whose mean Kane energy is 1 eV or more lies 1.00 eV higher. But absorption is strong just above that gap, so the transition across the least direct gap doesn't describe the edge.", "Some polarisation reaches 1 per μm at 2.28 eV, and at 3.26 eV all of them do, a spread of 0.98 eV. By axis, it is first reached at 2.96 eV along a, 3.26 eV along b and 2.28 eV along c.", "Up to 9 eV, the mean ε₂, smoothed by 0.1 eV, has peaks of 2.4 at 2.4 eV, 6.2 at 3.9 eV, 5.2 at 5.4 eV and 4.7 at 7.5 eV.", "The mean index doesn't rise from 656 nm to 486, where it is 2.43 and 2.23, so it has no Abbe number.", "Sunlight (AM1.5G) offers 9.2 mA/cm² above the band gap of 2.28 eV, of which a film 500 nm thick on a mirror, with no reflection at its front, absorbs 9.1. With only the radiative loss of a perfect absorber with that gap, a film's efficiency would be 16.6%."]}, "run_times": {"this_property": ["HSE06 single point with band energies (12 atoms, 36 k-points, bands at 2 k-points): 29 s on 32 vCPUs (Intel Xeon).", "r²SCAN+rVV10 single point with independent-particle optics, 2 runs (12 atoms, 54 k-points): 44 s (1 k-point for the optics, 34 empty bands) and 10 min (77 empty bands, k·p interpolation between the k-points) on 4 vCPUs (Intel Xeon).", "Together these used 59 vCPU-minutes."]}}